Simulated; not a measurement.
{"formula": "AgCu2AsS4", "space_group": "I-42m", "property": "point defect", "of": {"defect": "Mg on Cu's site"}, "method": {"name": "r²SCAN supercell at one k-point, searched from several starting structures in PBEsol, corrected for its size, and set against HSE06's band edges", "program": "VASP 6.6.1, with our DFT code for the band edges and the permittivity, and pydefect 0.10.1 for the correction", "known_error": "Twenty donors' levels were 0.15 eV from measured ones on average, but the seven deeper than 0.1 eV were 0.4 off and the worst 1.4; formation energies were 0.5 eV off for Schottky and Frenkel pairs, nearly all in halides, and a like calculation of neutral oxygen vacancies was 0.8 eV off."}, "notes": ["Charges from +1 to −1 were calculated, in a supercell of 48 atoms whose images lie 10.1 Å apart. There, at one mean-value k-point, away from Γ, VASP relaxed eight defect structures with PBEsol, and then, with r²SCAN, the best at each charge that the defect held. A relaxation stops, often at its first step in the second functional, once it is predicted to gain under 4 meV more in the first or 8 meV in the second, and that gain is counted. One that runs out of steps may have up to 50 meV left. The size correction (after Kumagai and Oba) uses a static permittivity of 12.1 to 13.4 by axis, from our DFT code's perturbation theory with r²SCAN. That functional gives this crystal a direct gap of only 0.41 eV, so the permittivity is a rough one, from a coarse k-mesh that avoids the points of high symmetry.", "Only the nearest neighbours are listed, so longer bonds may be left out.", "The remaining notes are on the crystal's structure and ground state.", "r²SCAN puts Cu's and Ag's filled d levels too high, so such a compound's gap is typically 0.6 to 1.1 eV too narrow, and can close."], "caution": "Some of these results are doubtful; see the notes after them.", "structure": {"cell": {"a": 5.53, "c": 10.172}, "sites": [["Ag", "2a", 0, 0, 0], ["Cu", "4d", 0, 0.5, 0.25], ["As", "2b", 0, 0, 0.5], ["S", "8i", 0.2265, 0.2265, 0.3661]], "relaxed_in": "r²SCAN", "starting_structure": "a calculated one from the Alexandria database"}, "values": {"host_band_gap_eV": 1.2, "stable_charges": [1, 0], "transition_levels": [{"charges": "+1/0", "above_valence_band_eV": 1.18, "below_conduction_band_eV": 0.01, "kind": "shallow donor"}], "formation_energy_with_fermi_level_at_valence_band_top_eV": {"+1": 0.15, "0": 1.34}, "formation_energy_with_fermi_level_in_mid_gap_eV": 0.75, "growth_for_these_energies": {"favours_the_defect": "most", "chemical_potentials_from_elements_at_0_K_eV": {"Mg": -3.34, "Cu": -0.66}, "in_equilibrium_with": ["the phases into which the crystal would decompose, in its place", "solid AgS₂ (structure by analogy)", "solid Ag₇AsS₆ from the Materials Project", "solid Ag₃AsS₄ from the Materials Project", "solid Cu₉As₄S₁₂ (structure by analogy)", "solid MgS from the Materials Project"]}}, "ground_state": {"method": "r²SCAN", "program": "our DFT code", "energy_above_hull_meV_per_atom": 21, "magnetic_order": "none"}, "notes_on_the_results": {"notes": ["Aligned by the mean electrostatic potential, HSE06's valence-band top lies 0.59 eV below r²SCAN's, and its conduction-band bottom 0.19 eV above r²SCAN's, whose gap is 0.42 eV with the supercell's settings. Unless it is said below, a deep level stays put while those edges move, so its depth changes by that edge's shift.", "The level (+1/0) is shallow: no deeper state of its electron was found by a search that began in PBEsol, and a hydrogen-like model with a calculated band mass of 0.16 free-electron masses binds it by roughly 0.014 eV.", "At a charge of +1, it has 4 S at 2.43 Å, where Cu had 4 S at 2.29 Å.", "These energies put the crystal 21 meV per atom above its competing phases of other formulas, which is within the functional's error, so it is taken as level with them, which narrows the chemical potentials' range or fixes them.", "At a charge of −1 the extra electrons spread widely from each of the search's usual starting structures that settled in PBEsol, whose conduction band lies too low. So three distorted starting structures were relaxed again at a k-point where that band lies 0.18 eV higher. None gave a settled structure with those electrons localised in the gap. A DX centre isn't ruled out.", "With the Fermi level at the valence-band top, the formation energy is 2.92 eV at a charge of −1. By these runs that charge is never stable, and in a larger cell the defect may not keep it."]}, "run_times": {"this_property": ["Our DFT code, r²SCAN single point (8 atoms, 75 k-points): 4 s on 4 vCPUs (AMD EPYC 9R45).", "Our DFT code, HSE06 single point with band energies (8 atoms, 5×5×5 k-mesh, bands at 1 k-point): 59 s on 16 vCPUs (AMD EPYC).", "Our DFT code, r²SCAN single point with band energies (8 atoms, 147 k-points, bands at 4 k-points): 10 s on 4 vCPUs (AMD EPYC).", "Our DFT code, r²SCAN DFPT permittivity and Born charges with their ground state (8 atoms, 75 k-points): 13 min on 4 vCPUs (Intel Xeon Platinum 8488C).", "Our DFT code, r²SCAN DFPT Γ-point phonons with their ground state (8 atoms, 75 k-points): 22 min on 4 vCPUs (Intel Xeon 6975P-C).", "pydefect, finite-size charge corrections, 8 runs: 2 s each on 4 vCPUs, summing to 16 s.", "Its runs, timed or not, include those on the perfect crystal, and any on an element, but not those behind its hull of competing phases."]}}